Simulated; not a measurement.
{"formula": "CdS", "space_group": "P6_3mc", "property": "a dopant's or impurity's charge states, levels and formation energy", "of": {"defect": "interstitial C"}, "series": ["Guests between the atoms in CdS (P6_3mc)", "C between the atoms in different crystals"], "results": {"r²SCAN+rVV10": {"method": {"name": "r²SCAN+rVV10 supercell at one k-point, searched from several starting structures in PBEsol, corrected for its size, and set against HSE06's band edges, with the energies of the states that are stable or nearly so from a larger supercell of 96 atoms", "program": "VASP 6.6.1 for the supercells and the alignment of the band edges, and our DFT code for the host's permittivities, gap in HSE06 and competing phases, with our own scripts for the search, the relaxations and the size correction", "known_error": "As it's run here, against 10 measured levels of interstitials (all in Si or Ge), this method was 0.08 eV off on average, or 7% of the gap (18% at worst), where guessing mid-gap is 27% off. Any that it didn't find in the gap (2) count as at its edge. That passed our mark. The tests of the method as it's run here weren't blind: the calculation, and our rules for which values count, were refined after results on those cases had been seen, though nothing was fitted to them. Formation energies were checked only for 8 interstitial 3d metals in Si, and were 0.43 eV (16%) from measured ones on average, and mostly too low.", "formation_energies": "They are VASP's, all raised by 0.02 eV, which is our DFT code's difference from it on single points at a charge of +1, each with its own elements. That is because VASP's PAW files here are lighter."}, "values": {"host_band_gap_in_HSE06_eV": 2.23, "stable_charges": [4, 3, 2, 1, 0], "transition_levels": [{"charges": "+4/+3", "above_valence_band_eV": 0.16, "below_conduction_band_eV": 2.07}, {"charges": "+3/+2", "above_valence_band_eV": 0.48, "below_conduction_band_eV": 1.75}, {"charges": "+2/+1", "above_valence_band_eV": 0.62, "below_conduction_band_eV": 1.61}, {"charges": "+1/0", "above_valence_band_eV": 1.41, "below_conduction_band_eV": 0.82}], "formation_energy_with_fermi_level_at_valence_band_top_eV": {"+4": 2.35, "+3": 2.51, "+2": 2.99, "+1": 3.61, "0": 5.01, "-1": 7.39, "-2": 10.32}, "formation_energy_with_fermi_level_in_mid_gap_eV": 4.72, "growth_for_these_energies": {"favours_the_defect": "most", "chemical_potentials_from_elements_at_0_K_eV": {"C": 0.0}, "in_equilibrium_with": ["elemental C"]}, "unpaired_electrons": {"+4": 0, "+3": 1, "+2": 0, "+1": 1, "0": 2}, "capture_of_a_carrier": {"charge_before": 0, "captures": "hole", "zero_phonon_line_eV": 1.41, "relaxation_energy_eV": 0.53, "mean_phonon_energy_meV": 54, "huang_rhys_factor": null, "classical_barrier_to_nonradiative_capture_eV": 0.37, "emission_peak_if_radiative_eV": 0.88, "emission_width_at_300_K_eV": 0.45}}, "bader_charges": {"method": "Bader's partition of r²SCAN+rVV10's density in our DFT code, on VASP's structures and spins, in units of e. They are usually much smaller than formal charges.", "by_the_cell's_charge": {"+4": {"guest": -0.49, "nearest_neighbours": [{"element": "S", "count": 3, "mean_charge": -0.18, "in_the_perfect_crystal": -0.94}]}, "+3": {"guest": -0.42, "nearest_neighbours": [{"element": "S", "count": 3, "mean_charge": -0.35, "in_the_perfect_crystal": -0.94}]}, "+2": {"guest": -0.95, "nearest_neighbours": [{"element": "S", "count": 1, "mean_charge": 0.86, "in_the_perfect_crystal": -0.94}]}, "+1": {"guest": -0.94, "nearest_neighbours": [{"element": "S", "count": 1, "mean_charge": 0.36, "in_the_perfect_crystal": -0.94}]}, "0": {"guest": -0.76, "nearest_neighbours": [{"element": "S", "count": 1, "mean_charge": -0.25, "in_the_perfect_crystal": -0.94}]}}}, "second_code": {"method": "Our DFT code repeated the stable states in r²SCAN+rVV10 as single points on VASP's structures and spins, with its own PAW files and its own energies of the elements. It then searched each for a lower electronic state, with the spin free and the atoms held. The structures, the band edges, any change in a larger supercell and any hydrogen-like estimate are taken from the first calculation, so those aren't checked.", "levels_above_valence_band": {"(+4/+3)": {"VASP_eV": 0.16, "dft_eV": 0.19, "difference_as_percent_of_the_gap": 1.3}, "(+3/+2)": {"VASP_eV": 0.48, "dft_eV": 0.48, "difference_as_percent_of_the_gap": 0.1}, "(+2/+1)": {"VASP_eV": 0.62, "dft_eV": 0.64, "difference_as_percent_of_the_gap": 1.2}, "(+1/0)": {"VASP_eV": 1.41, "dft_eV": 1.4, "difference_as_percent_of_the_gap": -0.2}}, "formation_energy_from_the_elements_in_mid_gap": {"VASP_eV": 4.7, "dft_eV": 4.72, "difference_as_percent": 0.5}, "search_by_charge": {"+4": "It found no state more than 0.05 eV lower.", "+3": "It found no state more than 0.05 eV lower.", "+2": "It found no state more than 0.05 eV lower.", "+1": "It found no state more than 0.05 eV lower.", "0": "It found no state more than 0.05 eV lower."}}, "g0w0": {"method": "Our DFT code ran G₀W₀ from r²SCAN, without spin–orbit coupling, on the host's own cell, with a k-mesh of 4×4×3, and on the defect's closed shells, with the supercell's 48 sites and one k-point. A closed shell's quasiparticle gives the level with the atoms held, and our own code corrects that for the cell's size, taking its charge as a point. VASP's energy of the relaxation that follows is added where an electron leaves, and subtracted where one arrives. A level that takes several electrons at once is the mean of its steps. These levels weren't converged in the cell's size or checked against measurements, and a d or f level can depend strongly on the functional from which G₀W₀ starts.", "host's_gap_eV": 2.5, "levels": {"(+4/+3)": {"r²SCAN+rVV10's_level_as_percent_of_HSE06's_gap": 7, "G₀W₀'s_level_above_its_valence_band_eV": 0.46, "as_percent_of_its_gap": 18, "steps": [{"from_charge": 4, "to_charge": 3, "G₀W₀'s_level_with_the_atoms_held_eV": 0.87, "r²SCAN+rVV10's_relaxation_energy_eV": 0.37, "change_in_a_larger_supercell_eV": -0.05}]}, "(+2/+1)": {"r²SCAN+rVV10's_level_as_percent_of_HSE06's_gap": 28, "G₀W₀'s_level_above_its_valence_band_eV": 0.84, "as_percent_of_its_gap": 34, "steps": [{"from_charge": 2, "to_charge": 1, "G₀W₀'s_level_with_the_atoms_held_eV": 1.77, "r²SCAN+rVV10's_relaxation_energy_eV": 0.88, "change_in_a_larger_supercell_eV": -0.05}]}}}}, "HSE06": {"method": {"name": "HSE06 supercell at one k-point, with the atoms relaxed from where r²SCAN+rVV10 left them after a search in PBEsol, and corrected for its size, with r²SCAN+rVV10's changes of energy in a larger supercell of 96 atoms", "program": "Our DFT code, after the semilocal runs in VASP 6.6.1, with our own scripts for the search, the relaxations and the size correction", "known_error": "As it's run here, against 9 measured levels of interstitials (all in Si or Ge), this method was 0.13 eV off on average, or 12% of the gap (28% at worst), where guessing mid-gap is 26% off. Any that it didn't find in the gap (2) count as at its edge. That missed our pass mark, since it lacked over a fifth of the levels. It gave no value for 1 more. The tests of the method as it's run here weren't blind: the calculation, and our rules for which values count, were refined after results on those cases had been seen, though nothing was fitted to them."}, "values": {"host_band_gap_eV": 2.23, "stable_charges": [4, 3, 1, 0], "further_charges_may_be_stable": true, "transition_levels": [{"charges": "+4/+3", "above_valence_band_eV": 0.16, "below_conduction_band_eV": 2.06}, {"charges": "+3/+1", "above_valence_band_eV": 0.77, "below_conduction_band_eV": 1.46}, {"charges": "+1/0", "above_valence_band_eV": 1.47, "below_conduction_band_eV": 0.76}]}}, "DD-RSH-CAM": {"method": {"name": "DD-RSH-CAM supercell at one k-point, with the atoms relaxed from where r²SCAN+rVV10 left them after a search in PBEsol, and corrected for its size, with r²SCAN+rVV10's changes of energy in a larger supercell of 96 atoms", "program": "Our DFT code, after the semilocal runs in VASP 6.6.1, with our own scripts for the search, the relaxations and the size correction", "known_error": "As it's run here, against 9 measured levels of interstitials (all in Si or Ge), this method was 0.23 eV off on average, or 20% of the gap (54% at worst), and mostly too high, where guessing mid-gap is 26% off. Any that it didn't find in the gap (2) count as at its edge. That missed our pass mark, since it lacked over a fifth of the levels. It gave no value for 1 more. The tests of the method as it's run here weren't blind: the calculation, and our rules for which values count, were refined after results on those cases had been seen, though nothing was fitted to them."}, "values": {"host_band_gap_eV": 2.81, "stable_charges": [4, 3, 1, 0], "further_charges_may_be_stable": true, "transition_levels": [{"charges": "+4/+3", "above_valence_band_eV": 0.47, "below_conduction_band_eV": 2.34}, {"charges": "+3/+1", "above_valence_band_eV": 1.13, "below_conduction_band_eV": 1.68}, {"charges": "+1/0", "above_valence_band_eV": 1.83, "below_conduction_band_eV": 0.98}]}}}, "formation_energy_from_the_elements_in_mid_gap": {"about": "The guest comes from its element at 0 K, and any atom that it replaces returns to its own, so no compound limits their chemical potentials. The Fermi level is in the middle of HSE06's gap, and each method has its own lowest charge there. The elements have r²SCAN's structures and magnetic orders in each method, but for weak moments and moves worth under 0.05 eV, and any change that r²SCAN found in a larger supercell is added in each. Unless it's noted otherwise, the r²SCAN and rev-vdW-DF2 values are VASP's, shifted by our DFT code's difference from it on single points in r²SCAN. The HSE06 value comes from the same code and supercells as its levels, with no dispersion forces. The rev-vdW-DF2 value comes from single points in VASP on r²SCAN's structures and spins, at each charge within 0.5 eV of the lowest in r²SCAN. HSE06's and rev-vdW-DF2's formation energies haven't been checked against measurements.", "r²SCAN+rVV10": {"program": "VASP, shifted towards our DFT code", "charge": 1, "energy_eV": 4.72}, "HSE06": {"program": "our DFT code", "charge": 1, "energy_eV": 4.95, "by_charge_with_fermi_level_at_valence_band_top_eV": {"+4": 2.13, "+3": 2.29, "+1": 3.83, "0": 5.3}}, "rev-vdW-DF2": {"program": "VASP, shifted towards our DFT code", "charge": 1, "energy_eV": 4.62}, "agreement": {"on_the_sign": "they agree", "spread_eV": 0.33, "spread_as_percent_of_the_mean_size": 7}}, "explaining_quantities": {"about": "These are for the first supercell, and the charges that came out stable, except those whose energy is only an estimate. Each functional relaxes from the last one's structure, and stops once it's predicted to gain under 8 meV more (16 in r²SCAN, after its first step), so distances may be a few hundredths of an Å off its own minimum, or still the last one's. One k-point can split bonds that should be equal, by as much as 6% for a soft centre in a narrow gap, and so a splitting of that size doesn't show a real distortion. A guest's move off its site may be false too. Orbitals are Kohn–Sham ones at the supercell's one k-point, which misses the band edges, and count from that functional's own valence-band top with no correction for the cell's charge, so they aren't transition levels. The nearest atoms needn't all be bonded.", "host_band_edges_on_r²SCAN+rVV10's_structure_with_the_mean_potentials_aligned": {"r²SCAN+rVV10": {"valence_band_top_eV": 0.0, "conduction_band_bottom_eV": 1.6}, "HSE06": {"valence_band_top_eV": -0.38, "conduction_band_bottom_eV": 1.85}}, "host_static_permittivity_in_r²SCAN_principal_values": [8.5, 8.5, 9.1], "r²SCAN+rVV10": {"moments_and_shares": "within VASP's atomic spheres", "by_charge": {"+4": {"nearest_atoms_Å": {"S": [1.72, 1.72, 1.72], "Cd": [3.06]}, "largest_move_of_a_host_atom_Å": 0.71, "the_cell's_moment_μB": 0, "highest_filled_orbital": {"eV": -0.26, "percent_on_the_guest": 0}, "lowest_empty_orbital": {"eV": 1.21, "percent_on_the_guest": 41}}, "+3": {"nearest_atoms_Å": {"S": [1.75, 1.75, 1.75], "Cd": [3.0]}, "largest_move_of_a_host_atom_Å": 0.67, "the_cell's_moment_μB": 1, "moment_on_the_guest_μB": 0.38, "highest_filled_orbital": {"percent_on_the_guest": 39}, "lowest_empty_orbital": {"eV": 2.33, "percent_on_the_guest": 22}}, "+2": {"no_atom_moved_in_this_functional": true, "nearest_atoms_Å": {"S": [1.53], "Cd": [2.24, 3.26, 3.32]}, "largest_move_of_a_host_atom_Å": 1.27, "the_cell's_moment_μB": 0, "highest_filled_orbital": {"eV": -0.26, "percent_on_the_guest": 0}, "lowest_empty_orbital": {"eV": 1.23, "percent_on_the_guest": 49}}, "+1": {"no_atom_moved_in_this_functional": true, "nearest_atoms_Å": {"S": [1.6], "Cd": [2.24, 2.29, 3.48]}, "largest_move_of_a_host_atom_Å": 1.16, "the_cell's_moment_μB": 1, "moment_on_the_guest_μB": 0.23, "highest_filled_orbital": {"eV": 0.48, "percent_on_the_guest": 30}, "lowest_empty_orbital": {"eV": 1.47, "percent_on_the_guest": 49}}, "0": {"no_atom_moved_in_this_functional": true, "nearest_atoms_Å": {"S": [1.66], "Cd": [2.18, 2.22, 3.39]}, "largest_move_of_a_host_atom_Å": 0.94, "the_cell's_moment_μB": 2, "moment_on_the_guest_μB": 0.61, "highest_filled_orbital": {"eV": 1.11, "percent_on_the_guest": 47}, "lowest_empty_orbital": {"eV": 2.09, "percent_on_the_guest": 23}}}}, "HSE06": {"moments_and_shares": "Hirshfeld's and Voronoi's, in our DFT code", "by_charge": {"+4": {"nearest_atoms_Å": {"S": [1.71, 1.71, 1.72], "Cd": [3.06]}, "largest_move_of_a_host_atom_Å": 0.71, "the_cell's_moment_μB": 0, "highest_filled_orbital": {"eV": -0.28, "percent_on_the_guest": 0}, "lowest_empty_orbital": {"eV": 1.88, "percent_on_the_guest": 35}}, "+3": {"nearest_atoms_Å": {"S": [1.75, 1.75, 1.75], "Cd": [3.01]}, "largest_move_of_a_host_atom_Å": 0.67, "the_cell's_moment_μB": 1, "moment_on_the_guest_μB": 0.47, "highest_filled_orbital": {"eV": 1.08, "percent_on_the_guest": 34}, "lowest_empty_orbital": {"eV": 2.96, "percent_on_the_guest": 25}}, "+1": {"nearest_atoms_Å": {"S": [1.59], "Cd": [2.26, 2.31, 3.5]}, "largest_move_of_a_host_atom_Å": 1.12, "the_cell's_moment_μB": 1, "moment_on_the_guest_μB": 0.33, "highest_filled_orbital": {"eV": 0.46, "percent_on_the_guest": 32}, "lowest_empty_orbital": {"eV": 2.25, "percent_on_the_guest": 49}}, "0": {"nearest_atoms_Å": {"S": [1.66], "Cd": [2.19, 2.23, 3.39]}, "largest_move_of_a_host_atom_Å": 0.93, "the_cell's_moment_μB": 2, "moment_on_the_guest_μB": 0.92, "highest_filled_orbital": {"eV": 1.13, "percent_on_the_guest": 48}, "lowest_empty_orbital": {"eV": 2.82, "percent_on_the_guest": 26}}}}, "DD-RSH-CAM": {"moments_and_shares": "Hirshfeld's and Voronoi's, in our DFT code", "by_charge": {"+4": {"nearest_atoms_Å": {"S": [1.71, 1.71, 1.71], "Cd": [3.06]}, "largest_move_of_a_host_atom_Å": 0.71, "the_cell's_moment_μB": 0, "highest_filled_orbital": {"eV": -0.29, "percent_on_the_guest": 0}, "lowest_empty_orbital": {"eV": 2.51, "percent_on_the_guest": 35}}, "+3": {"nearest_atoms_Å": {"S": [1.75, 1.75, 1.75], "Cd": [3.0]}, "largest_move_of_a_host_atom_Å": 0.67, "the_cell's_moment_μB": 1, "moment_on_the_guest_μB": 0.49, "highest_filled_orbital": {"percent_on_the_guest": 33}, "lowest_empty_orbital": {"eV": 3.63, "percent_on_the_guest": 13}}, "+1": {"nearest_atoms_Å": {"S": [1.58], "Cd": [2.29, 2.35, 3.51]}, "largest_move_of_a_host_atom_Å": 1.08, "the_cell's_moment_μB": 1, "moment_on_the_guest_μB": 0.35, "highest_filled_orbital": {"eV": 0.53, "percent_on_the_guest": 32}, "lowest_empty_orbital": {"eV": 3.02, "percent_on_the_guest": 50}}, "0": {"nearest_atoms_Å": {"S": [1.66], "Cd": [2.2, 2.24, 3.39]}, "largest_move_of_a_host_atom_Å": 0.93, "the_cell's_moment_μB": 2, "moment_on_the_guest_μB": 0.95, "highest_filled_orbital": {"eV": 1.12, "percent_on_the_guest": 47}, "lowest_empty_orbital": {"eV": 3.57, "percent_on_the_guest": 26}}}}}, "structure": {"host": {"relaxed_in": "r²SCAN+rVV10", "relaxed_by": "our DFT code", "cell": {"a": 4.144, "c": 6.736}, "sites": [["Cd", "2b", "1/3", "2/3", 0], ["S", "2b", "1/3", "2/3", 0.3768]], "starting_structure": "a measured one from the Crystallography Open Database"}, "defect_in_r²SCAN+rVV10": {"supercell_vectors_Å": [[8.287, 0.0, -6.736], [-4.144, 7.177, -6.736], [4.144, 7.177, 6.736]], "the_16_nearest_atoms_from_the_guest_by_charge_Å": {"+4": [["S", -1.49, -0.86, 0.03], ["S", 0.0, 1.72, 0.05], ["S", 1.49, -0.86, 0.04], ["Cd", 0.01, -2.85, 1.1], ["Cd", -2.49, 1.4, 1.1], ["Cd", 2.47, 1.44, 1.1], ["Cd", -0.05, 2.34, -2.64], ["Cd", 2.03, -1.17, -2.64], ["Cd", -2.05, -1.21, -2.65], ["S", 2.09, 1.23, -3.25], ["S", 0.0, -2.46, -3.25], ["S", -2.15, 1.2, -3.25], ["S", 2.05, 1.19, 3.48], ["S", -2.09, 1.18, 3.49], ["S", -0.03, -2.41, 3.49], ["Cd", -0.02, 2.37, 4.24]], "+3": [["S", -1.51, -0.88, 0.07], ["S", 0.0, 1.75, 0.06], ["S", 1.52, -0.87, 0.07], ["Cd", -2.41, 1.38, 1.15], ["Cd", 0.0, -2.78, 1.15], ["Cd", 2.41, 1.4, 1.14], ["Cd", 2.04, -1.18, -2.48], ["Cd", -0.04, 2.35, -2.49], ["Cd", -2.05, -1.21, -2.47], ["S", 2.07, 1.21, -3.24], ["S", 0.0, -2.42, -3.23], ["S", -2.12, 1.18, -3.24], ["S", 2.07, 1.2, 3.56], ["S", -2.11, 1.2, 3.57], ["S", -0.02, -2.43, 3.57], ["Cd", -0.02, 2.37, 4.28]], "+2": [["S", -1.14, -0.69, -0.76], ["Cd", 1.84, 1.02, 0.75], ["Cd", -2.77, 1.39, 0.98], ["Cd", -0.17, -3.17, 0.97], ["Cd", -0.11, -0.08, -3.61], ["S", 1.81, 3.39, -0.11], ["S", 3.9, -0.15, -0.06], ["S", 1.9, 1.05, 3.26], ["Cd", -0.15, -0.11, 4.08], ["S", -0.21, -2.54, 3.33], ["S", -2.28, 1.06, 3.36], ["S", -2.3, 3.53, -0.09], ["S", 1.93, -3.76, -0.14], ["S", 2.01, 1.12, -3.55], ["S", -0.22, -2.56, -3.47], ["S", -4.32, -0.19, -0.16]], "+1": [["S", -1.26, 0.31, -0.93], ["Cd", 1.68, 1.35, 0.62], ["Cd", -0.15, -2.2, 0.63], ["Cd", -2.88, 1.79, 0.76], ["Cd", -0.28, 0.29, -3.63], ["S", -0.29, -2.1, 3.13], ["S", 3.8, 0.28, -0.26], ["S", 1.83, -3.35, -0.35], ["S", 1.77, 1.52, 3.13], ["Cd", -0.27, 0.29, 3.94], ["S", -2.31, -3.27, -0.23], ["S", 1.68, 3.73, -0.3], ["S", -2.39, 1.49, 3.15], ["S", -0.31, -2.18, -3.72], ["Cd", 3.85, -2.12, 0.54], ["S", 1.84, 1.52, -3.74]], "0": [["S", -1.23, 0.38, -1.05], ["Cd", 1.67, 1.35, 0.39], ["Cd", -0.26, -2.16, 0.46], ["Cd", -2.93, 1.66, 0.38], ["Cd", -0.47, 0.32, -3.51], ["Cd", -0.4, 0.31, 3.54], ["S", -0.44, -2.14, 2.96], ["S", 1.69, 1.55, 2.93], ["S", 1.68, -3.35, -0.6], ["S", 3.77, 0.27, -0.53], ["S", -2.41, -3.25, -0.46], ["S", -2.53, 1.5, 2.83], ["S", 1.6, 3.74, -0.55], ["Cd", 3.7, -2.12, 0.29], ["S", 1.67, 1.5, -3.94], ["S", -0.42, -2.14, -3.99]]}}}, "notes": {"on all the methods": ["Charges from +4 to −2 were calculated, in a supercell of 48 atoms whose images lie 10.7 Å apart. There, at one mean-value k-point, away from Γ, VASP relaxed 124 defect structures with PBEsol, and then, with r²SCAN+rVV10, the best at each charge that the defect held. A relaxation stops, often at its first step in the second functional, once it is predicted to gain under 4 meV more in the first or 8 meV in the second (16 after its first step), and that gain is counted. One that runs out of steps may have up to 50 meV left. The size correction (after Kumagai and Oba) uses a static permittivity of 8.5 to 9.1 by axis. Of the structures in PBEsol, 64 began from random places, at charges of +4, +3, +2, +1, 0 and −1, and 16 of these came to no usable end. Where PBEsol left other forms near the best there, the lowest few were relaxed in r²SCAN+rVV10 too. Last, 13 in PBEsol began from the best structure of a nearby charge. That stage, with its finds carried to nearby charges, lowered the first supercell's own state by 0.05 eV at 0. Since the first supercell's size can decide between close structures, two more of them, at a charge of +4, were relaxed in r²SCAN+rVV10 in a larger one too. No clearly lower state came of that.", "Only its likeliest places and some random ones were calculated, so a lower one may have been missed.", "A guest that takes a host atom's site, and leaves that atom between the others, can count as this defect too, but the search often misses such forms. The values aren't compared with those of the two as separate defects, which may cost less.", "Only the nearest neighbours are listed, so longer bonds may be left out.", "Every value leaves out spin–orbit coupling, which in r²SCAN+rVV10 hardly changes the host's gap.", "The host was relaxed with its symmetry kept. On a coarser k-mesh that both codes took, VASP's gap with the supercell's PAW files differs from our DFT code's in HSE06 by −0.007 eV (−0.3%), and in DD-RSH-CAM by +0.011 eV (+0.4%).", "DD-RSH-CAM's share of exact exchange comes from the electronic permittivity in r²SCAN, and wasn't made self-consistent. Fitted to the screening in the random-phase approximation on r²SCAN's bands, its inverse range is 1.25 Å⁻¹.", "The search can still miss a lower structure. In 91 settled defects of a random sample, twelve further random starting structures at each charge that they held lowered the least energy at some Fermi level by over 0.1 eV in 11, in r²SCAN's first supercell. The median of those falls was 0.4 eV (17% of the gap), and the largest 1.9 eV. Counting unstable charges too, 27 of 424 states fell by over 0.1 eV. This record's values include no such further random structures.", "At a charge of 0, the stage with random starts replaced the search's earlier state, for a gain of under 0.5 eV. That earlier state didn't go on to any larger supercell or hybrid, where it could be the lower. ", "To scale any error here, 0.1 eV is 4.5% of this crystal's gap in HSE06. The tests and other runs of ours that the methods' notes cite mostly used earlier builds of the programs."], "on r²SCAN+rVV10": ["Aligned by the mean electrostatic potential, HSE06's valence-band top lies 0.38 eV below r²SCAN+rVV10's, and its conduction-band bottom 0.25 eV above r²SCAN+rVV10's, whose gap is 1.60 eV with the supercell's settings. Unless it is said below, a deep level stays put while those edges move, so its depth changes by that edge's shift.", "With r²SCAN+rVV10, VASP also relaxed the states that are stable or nearly so in a larger supercell, of 96 atoms whose images lie 13.5 Å apart, and corrected them likewise. That changed their energies by +0.32 eV at +4, +0.27 eV at +3, +0.05 eV at +2, 0.00 eV at +1, −0.02 eV at 0 and 0.00 eV at −1. The results include those changes, while the structures and the relaxation that follows a capture are the first cell's. Any other charge takes the change of the nearest one that was repeated. Counting from the valence-band top, the first cell alone gave (+4/+3) at 0.21 eV; (+3/+1) at 0.68 eV; (+1/0) at 1.42 eV. A still larger cell might move (+3/+2) by up to as much again, either way.", "No negative state was found to be stable in the gap (though the crossing (0/−1) lies only 0.15 eV inside the conduction band).", "At a charge of +2, it has 1 S at 1.53 Å, and one S atom has moved 1.3 Å away from it. At a charge of +1, with one unpaired electron and 72% of the atoms' spin on one C and one S, it has 1 S at 1.60 Å, and one S atom has moved 1.2 Å away from it. At a charge of +3, with one unpaired electron and 72% of the atoms' spin on one C, it has 3 S at 1.75 Å. At a charge of +4, it has 3 S at 1.72 Å, and 3 S atoms have moved 0.7 Å towards it. At a charge of 0, with two unpaired electrons and 54% of the atoms' spin on one C, it has 1 S at 1.66 Å, and one S atom has moved 0.9 Å away from it.", "At a charge of 0 the defect can capture a hole from the valence-band top, which frees 1.41 eV. The atoms then move, by 6.0 amu^½ Å in mass-weighted distance, and give 0.53 eV to phonons, so the emission peaks at 0.88 eV. Of that relaxation, 0.13 eV is the correction for the cell's size, mostly for the ions' polarisation beyond it. The motion and its forces are only those within the cell. By the forces that set off that motion, the phonons' mean energy is 54 meV. That makes the band 0.40 eV wide at half its height in the cold, and 0.45 eV at 300 K. The two states' parabolas cross 0.37 eV up, which is the classical barrier to capture without light. Any error in HSE06's gap passes into these energies. Stiff modes rule the phonons' mean energy, and far softer ones the atoms' motion, so that Huang–Rhys factor can't be trusted. In our tests of an earlier version of this method in GaN, emission peaks were 0.15 to 0.9 eV too low, or 4 to 26% of its gap.", "That near the valence-band top, and at so high a charge, (+4/+3) may not lie in the gap at all, given the error of the correction for the cell's size.", "The size correction reaches 2.8 eV in the first supercell, so the energy at a charge of +4 and +3 is less sure. The level (+4/+3) lies inside r²SCAN's own valence band, and would leave the gap if it moved with that edge to HSE06's. The charge +2 is stable by only 0.07 eV, which is within this method's error, so it may not be stable at all.", "The chemical potentials rest on energies at 0 K in r²SCAN+rVV10, by our DFT code, of the elements, the host and any competing phases, each relaxed within its symmetry and searched for lower magnetic states in small cells. Those phases were picked from lists of known and predicted crystals by earlier calculations and learned potentials' estimates, so one may have been missed. Unmeasured cells that seem to be only the host with a little of the guest weren't counted."], "on HSE06": ["Our DFT code then relaxed the perfect cell and eight of the defect's structures in HSE06, on the same lattice but without dispersion forces. The perfect cell's atoms hardly moved. The valence-band top and the gap of 2.23 eV are HSE06's by our DFT code for the crystal's own cell, whose atoms were relaxed likewise, but on a k-mesh and with its symmetry kept. That hardly changed the gap.", "At each structure's end our DFT code searched for a lower electronic state, with the net spin free. The atoms were held in that search, so it can miss a state that is lower only once they have moved. For the states that count it found none more than 0.03 eV lower.", "With r²SCAN+rVV10, VASP also relaxed the states that are stable or nearly so in a larger supercell, of 96 atoms whose images lie 13.5 Å apart, and corrected them likewise. That changed their energies by +0.32 eV at +4, +0.27 eV at +3, +0.05 eV at +2, 0.00 eV at +1, −0.02 eV at 0 and 0.00 eV at −1. HSE06 wasn't run in that cell, and its energies at those charges are given the same changes. A still larger cell might move a level by up to as much again, either way. Any other charge takes the change of the nearest one that was repeated.", "As the Fermi level rises through the gap, the defect's charge goes from +4 to +3, then +1, then 0. (+4/+3) lies 0.16 eV above the valence-band top and 2.06 eV below the conduction-band bottom. (+3/+1) lies 0.77 eV above the valence-band top and 1.46 eV below the conduction-band bottom. It takes more than one electron at once, but there the charge +2 lies 0.08 eV higher, so near that a negative U isn't shown. (+1/0) lies 1.47 eV above the valence-band top and 0.76 eV below the conduction-band bottom. No negative state was found to be stable in the gap (though the crossing (0/−1) lies only 0.21 eV inside the conduction band).", "Counting from the valence-band top, the study from r²SCAN+rVV10's energies, in the same gap, has (+4/+3) at 0.16 eV; (+3/+2) at 0.48 eV; (+2/+1) at 0.62 eV; (+1/0) at 1.41 eV.", "At a charge of +3, with one unpaired electron and 47% of the atoms' spin on one C, it has 3 S at 1.75 Å. At a charge of +1, with one unpaired electron and 71% of the atoms' spin on one S and one C, it has 1 S at 1.59 Å, and one S atom has moved 1.1 Å away from it. At a charge of +4, it has 3 S at 1.71 Å, and 3 S atoms have moved 0.7 Å towards it. At a charge of 0, with two unpaired electrons and 70% of the atoms' spin on one C and one S, it has 1 S at 1.66 Å, and one S atom has moved 0.9 Å away from it.", "At a charge of +2 it can rearrange, but the best such structure that was found misses being stable by 0.08 eV where it comes nearest: it has 1 S at 1.51 Å, and one S atom has moved 1.2 Å away from it.", "The defect's own relaxation in HSE06 gained 0.01 eV at +4, 0.01 eV at +3, 0.03 eV at +2, 0.02 eV at +1, 0.01 eV at 0, 0.01 eV at −1 and 0.02 eV at −2.", "The following capture's numbers are only for information, and aren't settled, since one of its two states isn't counted as stable. At a charge of +3 the defect can capture an electron from the conduction-band bottom, which frees 1.38 eV. The atoms then rearrange, by 20.3 amu^½ Å in mass-weighted distance, and give 0.99 eV to phonons, so the emission peaks at 0.39 eV. An atom moves by 1.5 Å or more, even to the nearest copy of the final structure. Any error in HSE06's gap passes into these energies. So this capture's relaxation probably includes a step from one well to another, which one pair of parabolas doesn't describe, and no phonon energy, Huang–Rhys factor, barrier or width is given. This capture is at the level (+3/+2), 0.85 eV above the valence-band top and 1.38 eV below the conduction-band bottom. That isn't among the levels above, since the state at a charge of +2 misses being stable by 0.08 eV where it comes nearest. In that state, it has 1 S at 1.51 Å, and one S atom has moved 1.2 Å away from it.", "That near the valence-band top, and at so high a charge, (+4/+3) may not lie in the gap at all, given the error of the correction for the cell's size.", "The search can miss holes that are trapped on separate anions, and the hybrid was given a further start for them only where its notes say so, on one choice of atoms. So a state with several holes may lie lower than any here, by some tenths of an eV or more, which would move or add levels on the valence band's side."], "on DD-RSH-CAM": ["Our DFT code then relaxed the perfect cell and eight of the defect's structures in DD-RSH-CAM, on the same lattice but without dispersion forces. The perfect cell's atoms hardly moved. The valence-band top and the gap of 2.81 eV are DD-RSH-CAM's by our DFT code for the crystal's own cell, whose atoms were relaxed likewise, but on a k-mesh and with its symmetry kept. That hardly changed the gap. DD-RSH-CAM's share of exact exchange falls from 100% at short range to 18% at long range, which is the inverse of the crystal's electronic permittivity, and is half way between at 0.4 Å.", "At each structure's end our DFT code searched for a lower electronic state, with the net spin free. The atoms were held in that search, so it can miss a state that is lower only once they have moved. For the states that count it found none more than 0.03 eV lower.", "With r²SCAN+rVV10, VASP also relaxed the states that are stable or nearly so in a larger supercell, of 96 atoms whose images lie 13.5 Å apart, and corrected them likewise. That changed their energies by +0.32 eV at +4, +0.27 eV at +3, +0.05 eV at +2, 0.00 eV at +1, −0.02 eV at 0 and 0.00 eV at −1. DD-RSH-CAM wasn't run in that cell, and its energies at those charges are given the same changes. A still larger cell might move a level by up to as much again, either way. Any other charge takes the change of the nearest one that was repeated.", "As the Fermi level rises through the gap, the defect's charge goes from +4 to +3, then +1, then 0. (+4/+3) lies 0.47 eV above the valence-band top and 2.34 eV below the conduction-band bottom. (+3/+1) lies 1.13 eV above the valence-band top and 1.68 eV below the conduction-band bottom. It takes more than one electron at once, but there the charge +2 lies 0.09 eV higher, so near that a negative U isn't shown. (+1/0) lies 1.83 eV above the valence-band top and 0.98 eV below the conduction-band bottom. No negative state was found to be stable in the gap (though the crossing (0/−1) lies only 0.11 eV inside the conduction band).", "Counting from the valence-band top, the study from r²SCAN+rVV10's energies, in HSE06's gap of 2.2 eV, has (+4/+3) at 0.16 eV; (+3/+2) at 0.48 eV; (+2/+1) at 0.62 eV; (+1/0) at 1.41 eV. That puts (+4/+3) 2.06 eV, (+3/+2) 1.75 eV, (+2/+1) 1.61 eV and (+1/0) 0.82 eV below HSE06's conduction-band bottom.", "At a charge of +3, with one unpaired electron and 49% of the atoms' spin on one C, it has 3 S at 1.75 Å. At a charge of +1, with one unpaired electron and 73% of the atoms' spin on one S and one C, it has 1 S at 1.58 Å, and one S atom has moved 1.1 Å away from it. At a charge of +4, it has 3 S at 1.71 Å, and 3 S atoms have moved 0.7 Å towards it. At a charge of 0, with two unpaired electrons and 72% of the atoms' spin on one C and one S, it has 1 S at 1.66 Å, and one S atom has moved 0.9 Å away from it.", "At a charge of +2 it can rearrange, but the best such structure that was found misses being stable by 0.09 eV where it comes nearest: it has 1 S at 1.50 Å, and one S atom has moved 1.2 Å away from it.", "The defect's own relaxation in DD-RSH-CAM gained 0.02 eV at +4, 0.01 eV at +3, 0.05 eV at +2, 0.04 eV at +1, 0.01 eV at 0, 0.01 eV at −1 and 0.02 eV at −2.", "The following capture's numbers are only for information, and aren't settled, since one of its two states isn't counted as stable. At a charge of +3 the defect can capture an electron from the conduction-band bottom, which frees 1.59 eV. An atom moves by 1.5 Å or more, even to the nearest copy of the final structure. Any error in DD-RSH-CAM's gap passes into these energies. So this capture's relaxation probably includes a step from one well to another, which one pair of parabolas doesn't describe, and no phonon energy, Huang–Rhys factor, barrier or width is given. This capture is at the level (+3/+2), 1.22 eV above the valence-band top and 1.59 eV below the conduction-band bottom. That isn't among the levels above, since the state at a charge of +2 misses being stable by 0.09 eV where it comes nearest. In that state, it has 1 S at 1.50 Å, and one S atom has moved 1.2 Å away from it.", "The search can miss holes that are trapped on separate anions, and the hybrid was given a further start for them only where its notes say so, on one choice of atoms. So a state with several holes may lie lower than any here, by some tenths of an eV or more, which would move or add levels on the valence band's side."]}, "run_times": ["HSE06 single point, with a search for lower states, in our DFT code (48 atoms): 13 s on one H100.", "HSE06 relaxation, with a search for lower states, in our DFT code (48 atoms): 13 s on one H200.", "HSE06 band edges of the host in our DFT code (4 atoms): 8 s on 16 vCPUs (AMD EPYC).", "HSE06 relaxation of the host's own cell in our DFT code (4 atoms): 7 s on 8 vCPUs (AMD EPYC).", "HSE06 relaxation, with a search for lower states, in our DFT code, 9 runs (49 atoms): 206 to 1,650 s each on 8 vCPUs (AMD EPYC, Intel Xeon).", "DD-RSH-CAM single point, with a search for lower states, in our DFT code (48 atoms): 29 s on one H100.", "DD-RSH-CAM relaxation, with a search for lower states, in our DFT code (48 atoms): 11 s on one H200.", "DD-RSH-CAM band edges of the host in our DFT code (4 atoms): 9 s on 16 vCPUs (AMD EPYC).", "DD-RSH-CAM relaxation of the host's own cell in our DFT code (4 atoms): 24 s on 8 vCPUs (Intel Xeon).", "DD-RSH-CAM relaxation, with a search for lower states, in our DFT code, 9 runs (49 atoms): 383 to 1,369 s each on 8 vCPUs (AMD EPYC, Intel Xeon).", "HSE06 single point, with a search for lower states, in our DFT code (49 atoms): 231 s on 8 vCPUs (Intel Xeon).", "DD-RSH-CAM single point, with a search for lower states, in our DFT code (49 atoms): 114 s on 8 vCPUs (AMD EPYC).", "HSE06 single point of a reference in our DFT code (4 atoms): 16 s on 8 vCPUs (AMD EPYC).", "r²SCAN+rVV10 single point, with a search for lower states, in our DFT code, 6 runs (48 to 49 atoms): 30 to 222 s each on 8 vCPUs (AMD EPYC, Intel Xeon).", "r²SCAN+rVV10 single point of a reference in our DFT code (4 atoms): 4 s on 8 vCPUs (AMD EPYC).", "G₀W₀ of the host in our DFT code (4 atoms): 8 s on 16 vCPUs (AMD EPYC).", "G₀W₀ of a doped supercell in our DFT code, 2 runs (49 atoms): 61 to 83 s each on 16 vCPUs (AMD EPYC, Intel Xeon)."]}